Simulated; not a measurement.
{"formula": "SrCa2O3", "space_group": "P-3m1", "property": "point defect", "of": {"defect": "Sr on Ca's site"}, "method": {"name": "HSE06 supercell at one k-point, with the atoms held where r²SCAN left them after a search in PBEsol, and corrected for its size", "program": "VASP 6.6.1, with our DFT code for the band gap and the permittivities, and pydefect 0.10.1 for the correction"}, "notes": ["Charges from +2 to −2 were calculated, in a supercell of 54 atoms whose images lie 10.4 Å apart. There, at one mean-value k-point, away from Γ, VASP relaxed 16 defect structures with PBEsol, and then, with r²SCAN, the best at each charge that the defect held. A relaxation stops, often at its first step in the second functional, once it is predicted to gain under 4 meV more in the first or 8 meV in the second, and that gain is counted. One that runs out of steps may have up to 50 meV left. The size correction (after Kumagai and Oba) uses a static permittivity of 15.2 to 15.3 by axis.", "An electron that might trap itself beside it wasn't sought.", "The remaining notes are on the crystal's structure and ground state.", "The gap in r²SCAN is typically 20 to 30% too narrow, by our tests."], "caution": "Some of these results are doubtful; see the notes after them.", "values": {"stable_charges": null, "transition_levels": null}, "structure": {"cell": {"a": 3.474, "c": 8.536}, "sites": [["Sr", "1a", 0, 0, 0], ["Ca", "2d", "1/3", "2/3", 0.3401], ["O", "1b", 0, 0, 0.5], ["O", "2d", "1/3", "2/3", 0.8198]], "relaxed_in": "r²SCAN", "starting_structure": "a calculated one from the Open Quantum Materials Database"}, "ground_state": {"method": "r²SCAN", "program": "our DFT code", "energy_above_hull_meV_per_atom": 25, "magnetic_order": "none"}, "notes_on_the_results": {"notes": ["VASP then ran HSE06 on two of the defect's structures and on the perfect cell, with the atoms held. Those are the states that were stable in r²SCAN or might become so, and the hybrid hasn't tested any other charge. The valence-band top is the perfect cell's highest level, moved by r²SCAN's step from its k-point to the true top, and the gap of 5.0 eV is HSE06's by our DFT code.", "Its levels in HSE06 aren't settled, since the study in r²SCAN, with self-interaction taken out, traps a hole on it, and the hybrid binds it less than that study does, and by under 0.6 eV if at all, on a structure from that study.", "Counting from the valence-band top, the study from r²SCAN's energies, in the same gap, has (+1/0) at 0.35 eV. That study's energy at a charge of +1 isn't plain r²SCAN's, whose self-interaction tends to spread a carrier. The trapped hole's energy is taken from its orbital, as calculated in the same structure without that carrier. Not all of that study's levels are settled.", "These further numbers aren't settled. By HSE06's own states, at +1 and 0, (+1/0) lies 0.10 eV inside the valence band, and the charge is 0 throughout the gap."], "on_the_method": {"known_error": "This sort of defect wasn't checked systematically, but donors' levels deeper than 0.1 eV were 0.3 eV from measured ones on average, and anion vacancies' 0.5 eV."}}, "run_times": {"this_property": ["Our DFT code, r²SCAN single point (6 atoms, 144 k-points): 4 s on 4 vCPUs (AMD EPYC).", "Our DFT code, HSE06 single point with band energies (6 atoms, 81 k-points, bands at 1 k-point): 15 s on 16 vCPUs (AMD EPYC).", "Our DFT code, r²SCAN single point with band energies (6 atoms, 243 k-points, bands at 4 k-points): 5 s on 4 vCPUs (AMD EPYC).", "Our DFT code, r²SCAN DFPT Γ-point phonons, permittivity and Born charges with their ground state (6 atoms, 144 k-points, further k-points of its own for the field's response): 31 s on 4 vCPUs (AMD EPYC).", "pydefect, finite-size charge corrections, 16 runs: 2 s each on 4 vCPUs (AMD EPYC), summing to 32 s.", "Its runs, timed or not, include those on the perfect crystal, and the semilocal search for the defect's structures."]}}